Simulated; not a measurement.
{"material": "amorphous SiO₂/largely crystalline HfO₂ with an oxide layer of 75% Ta and 25% In", "family": "dipole layers between amorphous silica and largely crystalline hafnia", "design": {"dopant": "In", "codopant": "Ta", "share": 75}, "added_cations_1e14_per_cm2": {"In": 1.81, "Ta": 5.44}, "method": "Learned potentials made this structure. NEP89 quenched the two films, and PET-MAD relaxed them, and then, with every mass set to 25 u, melted the middle of the stack at 5000 K, held it at 3200 K for 4.5 ps, cooled it to 1400 K in 9 ps and then to 100 K, and relaxed it. r²SCAN at 500 eV (PAW, Γ point, dipole correction) then relaxed it for up to 12 steps, towards 0.12 eV/Å. Atoms tagged 0 stayed where the potentials put them, and those tagged 2 moved as one body. The undoped stacks' and crystalline oxides' values were calculated beforehand in the DFT code, with the same PAW files. A threshold shift is the vacuum step of a blank, which is the same stack with a layer of HfO₂, less this stack's.", "check_against_measurements": "This method missed its check: for six elements, differences between mean shifts were 0.32 V off, where 0.25 was allowed and predicting no change gives 0.44. That supports a large change's direction, and not its size. The other quantities are unchecked. No measured shift was compared for In.", "limits": "There is no silicon channel, gate metal or fixed charge, and the layer was put at the interface by hand. The potentials have no explicit long-range electrostatics. PET-MAD's energies favour large dipoles more than r²SCAN's do, so it probably exaggerates differences between layers. The slab's free faces can set its gap. The melt's height is fixed by an assumed volume for each oxide, which the added thickness mostly repeats.", "note": "This is one small glass. Its step scatters from glass to glass by 0.6 to 1.2 V, depending on the layer, so only the mean of many is a prediction. A state's shares are as the DFT code divides it among the atoms, and another division would give other shares.", "zero_of_the_shifts": "The blank only adds HfO₂ to HfO₂, which should shift nothing, yet its vacuum step lies 0.26 ± 0.05 V from that of the stack with no layer, for an unknown cause. So the zero of these shifts is unsure by about that much, and those from the blank were mostly more negative than the measured ones. This layer's mean shift is negative from the blank and positive from the stack with no layer, so the calculation doesn't show which way it moves a threshold.", "threshold_shift_of_all_cells_V": {"mean": -0.148, "standard_error": 0.063, "cells": 125, "mean_from_the_stack_with_no_layer": 0.108}, "r2SCAN": {"vacuum_step_hafnia_less_silica_eV": 0.003, "slab_gap_eV": 3.098, "highest_filled_state_shares": {"Si": 0.0, "O": 0.95, "Hf": 0.05, "In": 0.0, "Ta": 0.0}, "lowest_empty_state_shares": {"Si": 0.02, "O": 0.44, "Hf": 0.02, "In": 0.26, "Ta": 0.26}, "threshold_shift_V": -0.399, "largest_force_left_eV_per_angstrom": 0.12, "dopants": {"In": {"effective_coordination_number": 4.16, "oxygen_bond_angstrom": 2.087, "share_of_its_oxygens_on_Si": 0.33, "share_of_its_oxygens_on_Hf": 0.67}, "Ta": {"effective_coordination_number": 4.96, "oxygen_bond_angstrom": 1.952, "share_of_its_oxygens_on_Si": 0.08, "share_of_its_oxygens_on_Hf": 0.8}}, "Si_O_Si_bridges": 44, "oxygens_on_one_Si": 9, "O_O_bonds": 0}, "structure_from_the_learned_potentials": {"cell_angstrom": [10.5, 10.5, 31.0], "elements": "Si O O Si Si Si Si O O Si Si O Si O O O O O O Si O O Si O O O O Si O Si O Si O O O O O O Si O O O Si O Si O Si Si O Si O Si Si O O Si O O O O O O O Si O Si O O O O O O O O O O Hf O O O O O O Hf Hf O Hf Hf Hf Hf O Hf O O Hf Hf Hf O O O O O O Hf Hf O O O O O O O Hf O O Hf O O O O O Hf O Hf O O O O O O O Hf O Hf O Hf Hf O O O Hf O Hf Hf In O Ta O O Ta O O O O O Ta O In O O Ta O O O O Ta Ta O O O", "tags": "11100111110010101000110110011010100010101011100001110010100110110111010111121121121111111211121121112122112111212211122121112212122112112111221111111111111111111111111111", "positions_angstrom": [[10.283, 0.54, 13.883], [4.367, 4.444, 10.99], [5.012, 6.978, 14.225], [3.596, 3.694, 6.882], [5.059, 10.08, 8.702], [7.638, 4.632, 12.338], [4.662, 4.155, 12.577], [8.961, 0.12, 14.802], [1.458, 0.093, 18.714], [1.952, 7.255, 11.932], [6.963, 6.134, 8.47], [6.933, 4.547, 8.76], [10.187, 9.284, 11.214], [4.485, 0.013, 5.492], [6.136, 4.641, 12.932], [4.47, 0.942, 8.006], [1.999, 2.9, 12.934], [0.477, 1.61, 8.149], [4.698, 9.013, 7.555], [1.615, 8.083, 7.341], [4.571, 2.491, 12.691], [10.229, 5.811, 9.608], [4.222, 6.594, 6.835], [10.456, 4.073, 11.593], [7.75, 3.627, 11.068], [10.227, 4.294, 7.492], [6.672, 10.283, 8.869], [4.884, 7.965, 12.972], [4.419, 2.814, 17.557], [5.058, 1.201, 6.489], [8.643, 4.132, 13.472], [3.952, 9.093, 6.091], [10.11, 10.386, 10.011], [4.401, 7.62, 5.555], [2.312, 8.982, 6.132], [0.42, 6.954, 7.269], [3.53, 7.733, 12.095], [8.428, 6.353, 7.767], [4.25, 3.22, 9.912], [5.656, 6.439, 7.578], [0.999, 8.316, 11.104], [4.059, 3.789, 8.43], [3.041, 1.995, 12.184], [3.203, 2.125, 10.559], [7.145, 3.218, 9.645], [4.502, 2.638, 6.038], [7.608, 0.792, 7.97], [0.862, 3.185, 7.966], [8.03, 2.126, 8.841], [7.506, 7.473, 11.216], [10.336, 10.008, 12.654], [0.764, 4.875, 10.456], [9.959, 5.845, 8.008], [2.048, 3.235, 6.866], [8.741, 8.511, 11.183], [10.395, 0.1, 8.403], [6.94, 7.103, 9.749], [1.39, 3.783, 9.393], [3.802, 5.15, 6.234], [4.473, 9.842, 10.162], [3.083, 0.468, 12.656], [8.996, 0.065, 7.541], [1.365, 7.024, 13.394], [2.192, 4.008, 14.3], [0.916, 9.347, 8.142], [10.146, 3.606, 13.122], [5.714, 2.461, 9.966], [6.179, 8.031, 11.978], [6.688, 1.162, 6.654], [1.89, 5.858, 11.076], [2.917, 7.122, 7.75], [8.03, 6.135, 11.933], [3.62, 0.017, 21.413], [1.262, 0.769, 21.343], [6.62, 8.392, 21.501], [6.698, 0.254, 25.508], [5.31, 6.602, 16.115], [1.801, 4.995, 18.62], [8.628, 6.03, 23.868], [9.079, 7.523, 21.736], [3.816, 7.922, 22.151], [9.892, 3.99, 23.127], [5.602, 4.547, 15.748], [8.048, 8.353, 19.996], [3.287, 10.378, 14.705], [9.443, 2.974, 20.565], [2.902, 4.051, 17.151], [5.653, 5.76, 20.744], [0.152, 2.345, 22.174], [5.225, 5.83, 24.377], [7.059, 3.924, 17.967], [5.622, 2.152, 22.363], [5.267, 0.452, 15.649], [3.538, 9.422, 24.336], [2.669, 1.296, 20.006], [10.282, 5.925, 22.568], [7.564, 7.608, 23.162], [3.912, 2.498, 21.196], [2.857, 8.577, 15.056], [3.53, 4.716, 13.56], [6.61, 4.832, 25.352], [1.142, 0.393, 14.821], [0.33, 7.531, 23.632], [5.458, 9.873, 24.317], [2.842, 6.697, 19.129], [1.537, 3.219, 20.75], [7.372, 2.697, 23.418], [6.206, 6.069, 22.606], [6.544, 9.397, 19.141], [1.62, 7.917, 20.142], [1.95, 2.493, 23.253], [10.391, 5.541, 20.523], [2.702, 0.565, 23.08], [6.023, 7.901, 24.488], [7.469, 9.984, 16.737], [8.563, 8.339, 16.096], [3.661, 5.291, 20.638], [6.343, 0.286, 22.7], [4.584, 4.117, 23.354], [7.315, 6.746, 16.479], [3.471, 6.562, 24.88], [2.954, 4.082, 22.214], [10.131, 7.464, 15.498], [0.498, 8.821, 18.779], [8.506, 9.288, 23.779], [9.85, 0.822, 23.223], [1.724, 2.502, 18.176], [8.862, 2.417, 25.457], [9.683, 4.351, 17.983], [1.798, 5.656, 22.845], [4.418, 1.308, 23.904], [7.521, 2.565, 19.641], [6.427, 3.963, 20.73], [8.14, 0.946, 24.338], [4.963, 9.537, 13.551], [10.155, 9.324, 22.522], [8.264, 4.073, 24.553], [6.474, 1.396, 20.655], [9.708, 9.482, 20.404], [7.318, 8.699, 14.526], [2.421, 7.689, 23.636], [1.416, 9.62, 23.384], [4.832, 9.051, 20.79], [1.544, 7.145, 15.359], [8.241, 5.732, 18.012], [9.12, 7.843, 18.235], [6.056, 3.011, 16.668], [4.65, 7.45, 19.624], [0.595, 4.38, 14.171], [1.211, 1.002, 16.947], [2.949, 0.429, 16.601], [10.047, 2.002, 13.283], [2.516, 2.888, 15.49], [1.68, 7.638, 17.56], [6.879, 0.707, 12.834], [5.511, 10.16, 17.701], [10.153, 10.1, 17.075], [5.249, 0.286, 11.718], [7.29, 6.451, 19.676], [10.199, 2.064, 16.297], [0.267, 4.096, 19.477], [6.618, 1.439, 17.938], [5.118, 8.51, 16.926], [9.016, 1.474, 18.643], [4.196, 10.478, 19.024], [8.679, 1.088, 16.901], [6.874, 0.012, 14.546], [7.359, 1.959, 15.565], [2.328, 5.297, 15.595], [4.039, 5.819, 17.53]]}, "structure_after_r2SCAN": {"cell_angstrom": [10.5, 10.5, 31.0], "elements": "Si O O Si Si Si Si O O Si Si O Si O O O O O O Si O O Si O O O O Si O Si O Si O O O O O O Si O O O Si O Si O Si Si O Si O Si Si O O Si O O O O O O O Si O Si O O O O O O O O O O Hf O O O O O O Hf Hf O Hf Hf Hf Hf O Hf O O Hf Hf Hf O O O O O O Hf Hf O O O O O O O Hf O O Hf O O O O O Hf O Hf O O O O O O O Hf O Hf O Hf Hf O O O Hf O Hf Hf In O Ta O O Ta O O O O O Ta O In O O Ta O O O O Ta Ta O O O", "tags": "11100111110010101000110110011010100010101011100001110010100110110111010111121121121111111211121121112122112111212211122121112212122112112111221111111111111111111111111111", "positions_angstrom": [[10.286, 0.545, 13.844], [4.377, 4.457, 10.97], [5.011, 6.988, 14.178], [3.596, 3.694, 6.882], [5.059, 10.08, 8.702], [7.634, 4.634, 12.335], [4.654, 4.172, 12.562], [8.976, 0.128, 14.767], [1.471, 0.098, 18.664], [1.961, 7.258, 11.901], [6.963, 6.134, 8.47], [6.933, 4.547, 8.76], [10.192, 9.275, 11.195], [4.485, 0.013, 5.492], [6.129, 4.651, 12.91], [4.47, 0.942, 8.006], [1.99, 2.928, 12.9], [0.477, 1.61, 8.149], [4.698, 9.013, 7.555], [1.615, 8.083, 7.341], [4.556, 2.51, 12.684], [10.223, 5.811, 9.605], [4.222, 6.594, 6.835], [10.447, 4.098, 11.587], [7.753, 3.632, 11.063], [10.227, 4.294, 7.492], [6.672, 10.283, 8.869], [4.882, 7.975, 12.93], [4.444, 2.85, 17.501], [5.058, 1.201, 6.489], [8.633, 4.119, 13.466], [3.952, 9.093, 6.091], [10.11, 10.388, 10.002], [4.401, 7.62, 5.555], [2.312, 8.982, 6.132], [0.42, 6.954, 7.269], [3.536, 7.731, 12.048], [8.428, 6.353, 7.767], [4.258, 3.226, 9.908], [5.656, 6.439, 7.578], [1.013, 8.326, 11.077], [4.059, 3.789, 8.43], [3.03, 2.009, 12.166], [3.203, 2.14, 10.542], [7.146, 3.219, 9.645], [4.502, 2.638, 6.038], [7.608, 0.792, 7.97], [0.862, 3.185, 7.966], [8.03, 2.126, 8.841], [7.513, 7.469, 11.211], [10.329, 10.008, 12.622], [0.764, 4.882, 10.449], [9.959, 5.845, 8.008], [2.048, 3.235, 6.866], [8.758, 8.489, 11.15], [10.395, 0.1, 8.403], [6.935, 7.089, 9.752], [1.39, 3.783, 9.393], [3.802, 5.15, 6.234], [4.461, 9.832, 10.151], [3.073, 0.48, 12.621], [8.996, 0.065, 7.541], [1.378, 7.024, 13.364], [2.188, 4.026, 14.272], [0.916, 9.347, 8.142], [10.139, 3.61, 13.109], [5.717, 2.463, 9.956], [6.192, 8.049, 11.957], [6.688, 1.162, 6.654], [1.899, 5.861, 11.047], [2.917, 7.122, 7.75], [8.035, 6.138, 11.941], [3.615, 0.022, 21.356], [1.264, 0.788, 21.292], [6.623, 8.379, 21.431], [6.696, 0.264, 25.453], [5.306, 6.643, 16.072], [1.818, 4.996, 18.596], [8.626, 6.041, 23.812], [9.079, 7.532, 21.687], [3.85, 7.937, 22.105], [9.89, 4.0, 23.071], [5.647, 4.583, 15.691], [8.053, 8.36, 19.945], [3.288, 10.376, 14.672], [9.437, 2.998, 20.517], [2.91, 4.061, 17.112], [5.665, 5.779, 20.697], [0.149, 2.359, 22.137], [5.224, 5.841, 24.322], [7.08, 3.946, 17.919], [5.624, 2.169, 22.308], [5.279, 0.456, 15.59], [3.536, 9.432, 24.28], [2.671, 1.302, 19.959], [10.276, 5.937, 22.525], [7.563, 7.619, 23.106], [3.905, 2.501, 21.15], [2.861, 8.576, 15.037], [3.514, 4.744, 13.524], [6.608, 4.842, 25.296], [1.142, 0.389, 14.775], [0.328, 7.542, 23.576], [5.456, 9.883, 24.262], [2.857, 6.701, 19.084], [1.529, 3.238, 20.701], [7.37, 2.707, 23.363], [6.221, 6.069, 22.552], [6.565, 9.424, 19.079], [1.651, 7.942, 20.093], [1.948, 2.504, 23.197], [10.387, 5.566, 20.469], [2.7, 0.576, 23.025], [6.022, 7.911, 24.432], [7.484, 10.014, 16.68], [8.56, 8.363, 16.052], [3.678, 5.303, 20.595], [6.342, 0.296, 22.645], [4.582, 4.128, 23.299], [7.307, 6.775, 16.432], [3.47, 6.572, 24.824], [2.954, 4.093, 22.168], [10.124, 7.498, 15.441], [0.515, 8.829, 18.735], [8.505, 9.298, 23.724], [9.849, 0.832, 23.168], [1.751, 2.5, 18.121], [8.861, 2.428, 25.402], [9.721, 4.379, 17.914], [1.797, 5.667, 22.79], [4.416, 1.318, 23.849], [7.522, 2.582, 19.596], [6.423, 3.976, 20.679], [8.138, 0.956, 24.283], [4.942, 9.543, 13.498], [10.156, 9.333, 22.479], [8.262, 4.083, 24.497], [6.491, 1.407, 20.599], [9.723, 9.479, 20.349], [7.299, 8.72, 14.49], [2.42, 7.7, 23.58], [1.415, 9.631, 23.328], [4.844, 9.072, 20.739], [1.534, 7.152, 15.334], [8.261, 5.748, 17.938], [9.136, 7.863, 18.184], [6.076, 3.046, 16.609], [4.654, 7.472, 19.572], [0.582, 4.381, 14.164], [1.218, 1.007, 16.899], [2.957, 0.433, 16.551], [10.057, 2.006, 13.242], [2.537, 2.898, 15.442], [1.675, 7.638, 17.512], [6.883, 0.718, 12.788], [5.524, 10.19, 17.659], [10.158, 10.114, 17.034], [5.231, 0.289, 11.701], [7.303, 6.459, 19.61], [10.216, 2.078, 16.247], [0.259, 4.114, 19.44], [6.64, 1.465, 17.881], [5.14, 8.534, 16.887], [9.033, 1.481, 18.606], [4.204, 10.508, 18.967], [8.691, 1.117, 16.86], [6.896, 0.038, 14.505], [7.373, 1.975, 15.515], [2.316, 5.309, 15.561], [4.042, 5.835, 17.475]]}, "run_times": ["melt and quench of 2 cells with the learned potential PET-MAD, 64 runs (170 atoms): 2,376 to 5,275 s each on 4 vCPUs (AMD EPYC, Intel Xeon).", "r²SCAN relaxation, 128 runs (170 atoms): 103 to 959 s each on 16 vCPUs (AMD EPYC, Intel Xeon).", "HSE06 single point, 4 runs (170 atoms): 453 to 756 s each on 16 vCPUs (AMD EPYC, Intel Xeon)."]}